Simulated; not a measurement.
{"series": "Fluorite oxides with 2 Mg on cation sites and 2 anion vacancies, in a cell of 32 formula units, as a (111) film at +2% strain", "what_changes": "the host", "about": "These values are gathered from the members' own records, and the series may have further members that aren't given here. A pair of members is compared in the methods that have both. The methods disagree on it if two put it in opposite orders, each by more than any stated margin, and it's otherwise too close to tell if one is within that margin. Signs are counted likewise. A percentage is null where the mean size is within the margin. Agreement between methods doesn't show that they're right.", "quantities": [{"quantity": "the monoclinic (P2₁/c) phase's energy over that of the polar phase in the film's named orientation, in meV per formula unit"}, {"quantity": "the tetragonal (P4₂/nmc) phase's energy over that of the polar phase in the film's named orientation, in meV per formula unit"}, {"quantity": "the best-oriented polar phase's energy over that of the polar phase in the film's named orientation, in meV per formula unit"}, {"quantity": "the polar phase's gap, in eV", "methods_and_checks": ["DFT, from structures that the learned potential PET-MAD proposed. Each semilocal functional has its own relaxations, and any other method is a single point on those of r²SCAN+rVV10. A film is a bulk cell, strained from its own composition's stress-free polar phase. The gap counts a defect's level. The nearest checks against measurements follow. The HSE06 gap, against a film of Hf0.5Zr0.5O2: 6% too high on 1 value (mark 10%). This met our marks."], "members": [{"member": "Hf0.5Zr0.5O2", "r²SCAN+rVV10": 4.27, "r²SCAN": 4.29, "PBEsol": 3.78, "LDA": 3.8, "HSE06": 5.39}, {"member": "HfO2", "r²SCAN+rVV10": 4.4, "r²SCAN": 4.43, "PBEsol": 3.89, "LDA": 3.91, "HSE06": 5.53}, {"member": "ZrO2", "note": "No value, as the polar phase distorted past our own limits for counting it as that phase, or changed its variant."}], "agreement": {"margin": 0.03, "all methods": {"on_each_member's_sign": {"agree": 2, "disagree": 0}, "on_each_pair's_order": {"disagree": 0}}, "r²SCAN against r²SCAN+rVV10": {"on_each_member's_sign": {"agree": 2, "disagree": 0}, "on_each_pair's_order": {"disagree": 0}, "mean_difference": 0.025, "mean_absolute_difference_as_percent_of_the_mean_size": 0.6, "mean_absolute_difference_in_changes_between_members_as_percent_of_their_mean_size": 7.7}, "PBEsol against r²SCAN+rVV10": {"on_each_member's_sign": {"agree": 2, "disagree": 0}, "on_each_pair's_order": {"disagree": 0}, "mean_absolute_difference_as_percent_of_the_mean_size": 11.5, "mean_absolute_difference_in_changes_between_members_as_percent_of_their_mean_size": 15.4}, "LDA against r²SCAN+rVV10": {"on_each_member's_sign": {"agree": 2, "disagree": 0}, "on_each_pair's_order": {"disagree": 0}, "mean_difference": -0.48, "mean_absolute_difference_as_percent_of_the_mean_size": 11.1, "mean_absolute_difference_in_changes_between_members_as_percent_of_their_mean_size": 15.4}, "HSE06 against r²SCAN+rVV10": {"on_each_member's_sign": {"agree": 2, "disagree": 0}, "on_each_pair's_order": {"disagree": 0}, "mean_difference": 1.12, "mean_absolute_difference_as_percent_of_the_mean_size": 26.0, "mean_absolute_difference_in_changes_between_members_as_percent_of_their_mean_size": 7.7}}}, {"quantity": "the barrier to uniform reversal by the tetragonal structure, in meV per formula unit"}, {"quantity": "the barrier to uniform reversal across the cation planes, in meV per formula unit"}, {"quantity": "the barrier on the lowest free path found, in meV per formula unit"}, {"quantity": "the polarisation that reverses by the tetragonal structure, in μC/cm²", "methods_and_checks": ["DFT, from structures that the learned potential PET-MAD proposed. Each semilocal functional has its own relaxations, and any other method is a single point on those of r²SCAN+rVV10. A film is a bulk cell, strained from its own composition's stress-free polar phase. The nearest checks against measurements follow, for r²SCAN+rVV10. The polarisation by the tetragonal route, against spontaneous ones inferred from Y-doped HfO2 films: 12% off on 3 values (mark 20%). This met our marks. That polarisation, against √3 times the remanent one of (111) HfO2 films with Ce, Y or Zr: 2.1 times as large on 5 values (mark 20%); the changes are 46% off; 2 of 2 go the right way. This missed our marks. A remanent value counts only the part of a film that is polar and switches."], "members": [{"member": "Hf0.5Zr0.5O2", "r²SCAN+rVV10": 41.2, "r²SCAN": 39.7, "PBEsol": 42.1, "LDA": 43.5}, {"member": "HfO2", "r²SCAN+rVV10": 42.3, "r²SCAN": 40.8, "PBEsol": 42.8, "LDA": 44.8}, {"member": "ZrO2", "note": "No value, as the polar phase distorted past our own limits for counting it as that phase, or changed its variant."}], "agreement": {"margin": 0.3, "all methods": {"on_each_member's_sign": {"agree": 2, "disagree": 0}, "on_each_pair's_order": {"disagree": 0}}, "r²SCAN against r²SCAN+rVV10": {"on_each_member's_sign": {"agree": 2, "disagree": 0}, "on_each_pair's_order": {"disagree": 0}, "mean_difference": -1.5, "mean_absolute_difference_as_percent_of_the_mean_size": 3.6, "mean_absolute_difference_in_changes_between_members_as_percent_of_their_mean_size": 0.0}, "PBEsol against r²SCAN+rVV10": {"on_each_member's_sign": {"agree": 2, "disagree": 0}, "on_each_pair's_order": {"disagree": 0}, "mean_absolute_difference_as_percent_of_the_mean_size": 1.7, "mean_absolute_difference_in_changes_between_members_as_percent_of_their_mean_size": 36.4}, "LDA against r²SCAN+rVV10": {"on_each_member's_sign": {"agree": 2, "disagree": 0}, "on_each_pair's_order": {"disagree": 0}, "mean_difference": 2.4, "mean_absolute_difference_as_percent_of_the_mean_size": 5.7, "mean_absolute_difference_in_changes_between_members_as_percent_of_their_mean_size": 18.2}}}, {"quantity": "the polarisation that reverses across the cation planes, in μC/cm²", "methods_and_checks": ["DFT, from structures that the learned potential PET-MAD proposed. Each semilocal functional has its own relaxations, and any other method is a single point on those of r²SCAN+rVV10. A film is a bulk cell, strained from its own composition's stress-free polar phase. The nearest checks against measurements follow, for r²SCAN+rVV10. The polarisation by the tetragonal route, against spontaneous ones inferred from Y-doped HfO2 films: 12% off on 3 values (mark 20%). This met our marks. That polarisation, against √3 times the remanent one of (111) HfO2 films with Ce, Y or Zr: 2.1 times as large on 5 values (mark 20%); the changes are 46% off; 2 of 2 go the right way. This missed our marks. A remanent value counts only the part of a film that is polar and switches."], "members": [{"member": "Hf0.5Zr0.5O2", "r²SCAN+rVV10": 72.3, "r²SCAN": 73.2, "PBEsol": 71.7, "LDA": 72.1}, {"member": "HfO2", "r²SCAN+rVV10": 72.1, "r²SCAN": 73.0, "PBEsol": 71.6, "LDA": 71.8}, {"member": "ZrO2", "note": "No value, as the polar phase distorted past our own limits for counting it as that phase, or changed its variant."}], "agreement": {"margin": 0.3, "all methods": {"on_each_member's_sign": {"agree": 2, "disagree": 0}, "on_each_pair's_order": {"agree": 0, "disagree": 0}}, "r²SCAN against r²SCAN+rVV10": {"on_each_member's_sign": {"agree": 2, "disagree": 0}, "on_each_pair's_order": {"agree": 0, "disagree": 0}, "mean_difference": 0.9, "mean_absolute_difference_as_percent_of_the_mean_size": 1.2, "mean_absolute_difference_in_changes_between_members_as_percent_of_their_mean_size": null}, "PBEsol against r²SCAN+rVV10": {"on_each_member's_sign": {"agree": 2, "disagree": 0}, "on_each_pair's_order": {"agree": 0, "disagree": 0}, "mean_difference": -0.55, "mean_absolute_difference_as_percent_of_the_mean_size": 0.8, "mean_absolute_difference_in_changes_between_members_as_percent_of_their_mean_size": null}, "LDA against r²SCAN+rVV10": {"on_each_member's_sign": {"agree": 2, "disagree": 0}, "on_each_pair's_order": {"agree": 0, "disagree": 0}, "mean_difference": -0.25, "mean_absolute_difference_as_percent_of_the_mean_size": 0.3, "mean_absolute_difference_in_changes_between_members_as_percent_of_their_mean_size": null}}}]}